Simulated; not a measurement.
{"formula": "Rb2CdBr4", "space_group": "P2_1/m", "property": "Bader charges", "method": {"name": "r²SCAN+rVV10, with Bader's analysis of the density", "program": "our DFT code", "known_error": "In our tests on over 100 crystals, our DFT code's and VASP's mean charges of an element differed by 0.01 e in the median, and by about 0.3 e at most, in perchlorates, where our DFT code's match a calculation with all the electrons."}, "notes": ["A Bader charge is not an oxidation state: in a salt it's usually smaller, and in an alloy it also counts how the atoms share the space.", "Our own script averages the atoms' charges, and gives any maximum of the density on a bond between two like atoms of a non-metal or metalloid to those atoms.", "The remaining notes are on the crystal's structure and ground state.", "The gap of a halide in r²SCAN+rVV10 is typically 25 to 35% too narrow, by our tests."], "caution": "The crystal's structure or ground state is in some doubt; see the notes after the results.", "values": {"mean_charges_e": {"Rb": 0.86, "Cd": 0.98, "Br": -0.67}, "mean_basin_volumes_Å3": {"Rb": 29.3, "Cd": 20.6, "Br": 43.6}}, "structure": {"cell": {"a": 7.568, "b": 7.536, "c": 9.487, "beta": 109.01}, "sites": [["Rb", "2e", 0.2139, 0.25, 0.052], ["Rb", "2e", 0.2678, 0.25, 0.5697], ["Cd", "2e", 0.7766, 0.25, 0.2036], ["Br", "2e", 0.5781, 0.25, 0.3791], ["Br", "2e", 0.5926, 0.25, 0.9197], ["Br", "4f", -0.0144, 0.0115, 0.7341]], "relaxed_in": "r²SCAN+rVV10", "starting_structure": "a calculated one from the Open Quantum Materials Database"}, "ground_state": {"method": "r²SCAN+rVV10", "program": "our DFT code", "energy_above_hull_meV_per_atom": 37, "magnetic_order": "none"}, "notes_on_the_results": {"notes": ["The remaining notes are on the crystal's structure and ground state.", "Another structure of this formula, one built by analogy with a form of Rb₂CdCl₄, in space group I4/mmm, lies 6 meV per atom below the crystal."]}, "run_times": {"this_property": ["Our DFT code, r²SCAN+rVV10 single point with Bader charges (14 atoms, 72 k-points): 11 s on 16 vCPUs (Intel Xeon)."]}}